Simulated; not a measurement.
{"formula": "La4NiSn", "space_group": "P2_1/m", "property": "relaxed structure and formation energy", "method": {"name": "r²SCAN", "program": "dft", "known_error": "On alloys and other crystals with few anions or none in our tests, it missed measured formation enthalpies by 0.05 eV per atom and volumes by 1.5% on average. Its competing phases and elements may have used any of our builds. Put on one zero, their energies agreed within 0.13 meV per atom in nine of ten, but about one magnetic run in fifty ended in another state."}, "notes": ["A learned potential took the relaxation's first steps, and DFT finished it. No distortion of lower symmetry was looked for, except any that an order of spins or orbitals brings, so the crystal may be unstable against one.", "The values with spin–orbit coupling rest on a further run, with no atom moved and the spins started along c. All the others leave it out.", "The hull is built from a list of measured and predicted phases of these elements, in the same method. Most of those were relaxed by a learned potential and then loosely by DFT, which in a few left the potential's cell as it was.", "In our tests the cohesive energies of 22 transition metals missed by 0.4 eV per atom on average, and a compound carries its elements' errors in proportion.", "The states at the Fermi level are averaged over about 0.1 eV.", "A label such as La1 counts that element's sites, in the structure's order.", "The formation energy is relative to double hcp La, ferromagnetic fcc Ni and grey Sn.", "Our list of phases has no other structure of this formula, so none was compared.", "r²SCAN puts grey tin, the reference for Sn, about 0.1 eV per atom too far below white tin, the metal (against the real difference in Mehl et al., arXiv:2010.07168). So a metal's formation energy can be about 0.1 eV too high for each Sn atom, as our fit to measured intermetallics also finds, with a wide scatter. That changes its energy above the hull only where elemental Sn is a competing phase.", "r²SCAN can give a metal moments that are too large, or that the real one lacks, and can choose the wrong order."], "structure": {"cell": {"a": 6.076, "b": 7.133, "c": 8.74, "beta": 100.97}, "sites": [["La", "2e", 0.096, 0.25, 0.0462], ["La", "2e", 0.8096, 0.25, 0.6106], ["La", "4f", 0.3853, 0.5039, 0.7779], ["Ni", "2e", 0.6504, 0.25, 0.9486], ["Sn", "2e", 0.2457, 0.25, 0.4293]], "relaxed_in": "r²SCAN", "before_relaxation": {"source": "a calculated one from the Alexandria database", "space_group": "P2_1/m", "cell": {"a": 6.002, "b": 7.087, "c": 8.77, "beta": 101.47}, "sites": [["La", "2e", 0.1058, 0.25, 0.0424], ["La", "2e", 0.8027, 0.25, 0.61], ["La", "4f", 0.3724, 0.507, 0.7727], ["Ni", "2e", 0.6504, 0.25, 0.9489], ["Sn", "2e", 0.2362, 0.25, 0.424]]}}, "values": {"formation_energy_eV_per_atom": -0.444, "energy_above_hull_meV_per_atom": 41, "cohesive_energy_eV_per_atom": 4.38, "band_gap_eV": 0.0, "states_at_fermi_level_per_eV_per_atom": 0.68, "unenhanced_sommerfeld_coefficient_mJ_per_K2_per_mol_of_atoms": 1.59, "density_g_per_cm3": 6.55, "volume_Å3_per_atom": 30.99, "magnetic_order": "antiferromagnetic", "kind_of_order_is_decided_in_this_method": true, "net_moment_μB_per_formula_unit": 0.0, "formation_energy_with_spin_orbit_eV_per_atom": -0.446, "band_gap_with_spin_orbit_eV": 0.0, "states_at_fermi_level_with_spin_orbit_per_eV_per_atom": 0.68, "dimensions_of_bonding": 3, "is_polar": false, "nearest_neighbours_Å": {"La–Ni": 2.68, "La–Sn": 3.3}, "neighbours": {"La1": "1 Ni at 2.68 Å, 1 Sn at 3.30 Å and 9 La at 3.67 to 3.96 Å [3 more Ni at 3.63 to 3.88 Å]", "La2": "1 Ni at 3.28 Å, 4 Sn (1 at 3.34, 1 at 3.49 and 2 at 3.59 Å) and 7 La at 3.67 to 3.96 Å", "La3": "2 Ni at 2.68 and 3.01 Å (95° apart), 2 Sn at 3.51 and 3.60 Å and 9 La at 3.51 to 3.96 Å [1 more Sn at 4.29 Å]", "Ni": "6 La (3 at 2.68, 2 at 3.01 and 1 at 3.28 Å)", "Sn": "9 La at 3.30 to 3.60 Å [2 more La at 4.29 Å]"}, "lowest_mixture_of_other_formulas": [{"formula": "La5NiSn2", "space_group": "Pbam", "share_of_atoms": 0.667, "formation_energy_eV_per_atom": -0.645, "structure_is_by_analogy": true}, {"formula": "La3Ni", "space_group": "Pnma", "share_of_atoms": 0.333, "formation_energy_eV_per_atom": -0.167, "structure_is_from": "the Materials Project"}], "energy_above_that_mixture_meV_per_atom": 41}, "run_times": {"relaxation_and_ground_state": ["The learned potential PET-OMat, first guess at the structure, which DFT may not use (12 atoms): 8 s on 4 vCPUs (AMD EPYC).", "r²SCAN single point, 2 runs (12 atoms): 20 s (90 k-points, light settings) and 48 s (24 k-points, spin-polarised) on 4 vCPUs.", "r²SCAN single point, 15 runs (spin-polarised): from 17 s (12 atoms, 96 k-points, light settings) to 1.8 min (12 atoms, 240 k-points) on 16 vCPUs, summing to 11 min.", "r²SCAN relaxation, 2 runs (12 atoms, spin-polarised): 83 s (120 k-points, 9 steps) and 1.9 min (112 k-points, 6 steps) on 16 vCPUs (AMD EPYC).", "r²SCAN single point with band energies (12 atoms, 240 k-points, bands at 208 k-points, spin-polarised): 3.9 min on 16 vCPUs (Intel Xeon).", "r²SCAN single point with density of states (12 atoms, 54 k-points, 432-point k-mesh for the density of states, spin-polarised): 64 s on 16 vCPUs (AMD EPYC).", "r²SCAN+SOC single point with density of states (12 atoms, 54 k-points, 432-point k-mesh for the density of states): 5.3 min on 16 vCPUs (AMD EPYC).", "Together these used 6.5 vCPU-hours."]}}